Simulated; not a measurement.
{"formula": "Mn4Rh4Pt5", "space_group": "I4/m", "property": "orbital make-up of the electronic states", "method": {"name": "r²SCAN, with Löwdin's projections of the states", "program": "our DFT code", "known_error": "In our tests on 61 crystals, our DFT code and VASP agreed within 0.05 eV on a centre and 1 point on a share nine times in ten, but another choice of orbitals often changes a share by 10 to 60% of itself, and typically moves a centre by 0.1 eV, or by 0.3 for an early metal's d and 0.7 for a metal's p."}, "notes": ["Our DFT code projects the states on free atoms' orbitals, made orthogonal by Löwdin's method, and our own script averages over energy, so counts and shares are approximate.", "A shell's centre is the mean energy of the middle 80% of its filled states, over all its element's atoms, and its marks are the means around their 10% and 90% points. Its count includes its share of the bonds, so a formally empty shell has one too.", "Energies are from the Fermi level, and states are counted down to −12 eV. A shell may have gaps between its marks, so its centre is a mean and needn't be a level. Weight in a distant band can pull a mark far out, and the centre too.", "Densities of states are of both spins, and are converged to about 5%, except beside narrow peaks and in dips. Those at the Fermi level are averaged over about 0.1 eV, so beside a steep edge they take in its tail.", "The rest of the states lies in shells that aren't named, such as most elements' outer s, or in no orbital, as between the atoms. Most metals' empty p shells aren't projected on, so their neighbours' counts and shares take in part of that weight.", "These states are calculated without spin–orbit coupling, which would split Pt 5d.", "The remaining notes are on the crystal's structure and ground state.", "r²SCAN can give a metal moments that are too large, or that the real one lacks, and can choose the wrong order."], "values": {"filled_shells": {"Mn 3d": {"electrons_per_atom": 5.5, "centre_eV": -3.05, "lower_mark_eV": -5.1, "upper_mark_eV": -1.1}, "Rh 4d": {"electrons_per_atom": 8.3, "centre_eV": -2.67, "lower_mark_eV": -5.1, "upper_mark_eV": -0.5}, "Pt 5d": {"electrons_per_atom": 9.0, "centre_eV": -3.64, "lower_mark_eV": -5.9, "upper_mark_eV": -1.1}}, "states_at_the_fermi_level_per_eV_per_atom": 0.85, "mean_states_per_eV_per_atom_in_ranges_from_the_fermi_level": {"−1.5 to 0 eV": 1.08, "−0.3 to 0 eV": 0.92, "0 to 0.3 eV": 0.74, "0 to 1.5 eV": 0.52}, "shares_at_the_fermi_level_percent": {"Rh 4d": 49, "Pt 5d": 28, "Mn 3d": 12, "the rest": 11}, "states_at_the_fermi_level_per_eV_per_atom_of_its_element": {"Mn 3d": 0.33, "Rh 4d": 1.34, "Pt 5d": 0.62}}, "structure": {"cell": {"a": 9.834, "c": 3.877}, "sites": [["Mn", "8h", 0.15, 0.232, 0], ["Rh", "8h", 0.0763, 0.6132, 0], ["Pt", "2a", 0, 0, 0], ["Pt", "8h", 0.304, 0.4559, 0]], "relaxed_in": "r²SCAN", "starting_structure": "a calculated one from the Alexandria database"}, "ground_state": {"method": "r²SCAN", "program": "our DFT code", "energy_above_hull_meV_per_atom": 69, "magnetic_order": "antiferromagnetic"}, "notes_on_the_results": {"notes": ["Within 1.5 eV of the Fermi level the density of states, per eV and atom and averaged over about 0.1 eV, is highest (1.37) at the lower end of that range. Within 1.5 eV of the Fermi level it is lowest (0.34) at +0.85 eV."]}, "run_times": {"this_property": ["Our DFT code, r²SCAN single point with density of states (26 atoms, 144 k-points, 833-point k-mesh for the density of states, spin-polarised): 2.4 min on 16 vCPUs (Intel Xeon)."]}}